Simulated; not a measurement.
{"formula": "Hf3Ag4", "space_group": "I4/mmm", "property": "plasma frequency and Fermi velocity", "method": {"name": "r²SCAN", "program": "The DFT code and BoltzTraP2 26.3.1", "known_error": "In our tests on 28 metals, its plasma frequencies missed the measured ones by 13% in the median and were mostly too high, most of all in the magnets Fe and FeSn, at 1.7 and 2.6 times the measured."}, "notes": ["BoltzTraP2 interpolated the bands from 210 irreducible k-points. The sums over the Fermi surface are at 300 K, without spin–orbit coupling. The plasma frequency is Drude's, unscreened. All electrons are taken to have one mean free path λ, which isn't calculated. Correlations that make electrons heavier are left out.", "These are the figures of the magnetic order that is given, and can change much with that order.", "The remaining notes are on the crystal's structure and ground state.", "r²SCAN can give a metal moments that are too large, or that the real one lacks, and can choose the wrong order."], "caution": "The crystal's structure or ground state is in some doubt; see the notes after the results.", "values": {"plasma_frequency_eV": 3.37, "rms_fermi_velocity_1e5_m_per_s": 4.97, "resistivity_times_mean_free_path_1e-16_ohm_m2": 22.8, "lowest_plasma_frequency_eV": 2.1, "highest_plasma_frequency_eV": 3.85, "resistivity_times_mean_free_path_along_best_axis_1e-16_ohm_m2": 17.7, "resistivity_times_mean_free_path_along_worst_axis_1e-16_ohm_m2": 54.3}, "structure": {"cell": {"a": 3.462, "c": 22.101}, "sites": [["Hf", "2a", 0, 0, 0], ["Hf", "4e", 0, 0, 0.2916], ["Ag", "4e", 0, 0, 0.1363], ["Ag", "4e", 0, 0, 0.4299]], "relaxed_in": "r²SCAN", "starting_structure": "a calculated one, made by putting other elements into a structure from the Materials Project or the Crystallography Open Database and relaxing it with the learned potential PET-OMat"}, "ground_state": {"method": "r²SCAN", "program": "dft", "energy_above_hull_meV_per_atom": 27, "magnetic_order": "antiferromagnetic", "kind_of_order_is_decided_in_this_method": false}, "notes_on_the_results": {"notes": ["The plasma frequency is 3.85 eV in the ab plane and 2.10 along c, with a root mean square of 3.37. On their own k-mesh, these sums have 0.33 states per eV and atom at the Fermi level.", "The resistivity times λ is 17.7 × 10⁻¹⁶ Ω m² in the ab plane and 54.3 along c, with a harmonic mean of 22.8.", "The remaining notes are on the crystal's structure and ground state.", "The magnetic order is undecided, since the lowest states are too close to rank with confidence."]}, "run_times": {"this_property": ["r²SCAN single point with band energies, 5 runs (14 atoms, 392 k-points, spin-polarised): from 37 s (bands at 56 k-points) to 1.8 min (bands at 320 k-points) on 16 vCPUs (AMD EPYC), summing to 5.7 min.", "BoltzTraP2, band interpolation and Boltzmann transport, 3 runs (14 atoms, 14 bands): from 5 s (210 irreducible k-points) to 6 s (100 irreducible k-points) on 4 vCPUs (AMD EPYC), summing to 17 s.", "Together these used 92 vCPU-minutes."]}}